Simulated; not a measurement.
{"formula": "Ba3O", "space_group": "Cmme", "property": "Bader charges", "method": {"name": "r²SCAN+rVV10, with Bader's analysis of the density", "program": "our DFT code", "known_error": "In our tests on over 100 crystals, our DFT code's and VASP's mean charges of an element differed by 0.01 e in the median, and by about 0.3 e at most, in perchlorates, where our DFT code's match a calculation with all the electrons."}, "notes": ["Sites are numbered by element in the order of the structure's list, and are given only where an element's atoms differ by 0.05 e or more.", "A Bader charge is not an oxidation state: in a salt it's usually smaller, and in an alloy it also counts how the atoms share the space.", "Our own script averages the atoms' charges, and gives any maximum of the density on a bond between two like atoms of a non-metal or metalloid to those atoms.", "Electrons between the atoms, as in an electride, count as an atom's unless the density has a maximum there.", "The remaining notes are on the crystal's structure and ground state.", "r²SCAN+rVV10 can give a metal moments that are too large, or that the real one lacks, and can choose the wrong order."], "values": {"mean_charges_e": {"Ba": 0.49, "O": -1.46}, "charges_of_unlike_sites_e": {"Ba1": -0.47, "Ba2": 0.97}, "mean_basin_volumes_Å3": {"Ba": 65.4, "O": 19.3}}, "structure": {"cell": {"a": 6.363, "b": 20.355, "c": 6.657}, "sites": [["Ba", "4g", 0, 0.25, 0.2515], ["Ba", "8m", 0, 0.067, 0.7995], ["O", "4a", 0.25, 0, 0]], "relaxed_in": "r²SCAN+rVV10", "starting_structure": "a calculated one, made by putting other elements into a structure from the Materials Project or the Crystallography Open Database and relaxing it with the learned potential PET-OMat"}, "ground_state": {"method": "r²SCAN+rVV10", "program": "our DFT code", "energy_above_hull_meV_per_atom": 37, "magnetic_order": "ferromagnetic"}, "run_times": {"this_property": ["Our DFT code, r²SCAN+rVV10 single point with Bader charges (8 atoms, 216 k-points, spin-polarised): 65 s on 16 vCPUs (AMD EPYC)."]}}